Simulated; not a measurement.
{"formula": "Fr2NaFeF6", "space_group": "Fm-3m", "property": "Bader charges", "method": {"name": "r²SCAN+U (U = 2.5 eV on Fe), with Bader's analysis of the density", "program": "our DFT code", "known_error": "In our tests on over 100 crystals, our DFT code's and VASP's mean charges of an element differed by 0.01 e in the median, and by about 0.3 e at most, in perchlorates, where our DFT code's match a calculation with all the electrons."}, "notes": ["A Bader charge is not an oxidation state: in a salt it's usually smaller, and in an alloy it also counts how the atoms share the space.", "Our own script averages the atoms' charges, and gives any maximum of the density on a bond between two like atoms of a non-metal or metalloid to those atoms.", "The values leave out spin–orbit coupling.", "The remaining notes are on the crystal's structure and ground state.", "Nearly all the compounds of Fr from which the hull is built are copies of like elements' compounds, so a missing competing phase is likelier than usual.", "In our tests on five chlorides and bromides, the gap in r²SCAN with a U was up to 1.5 eV too narrow. We have tested no fluoride, whose gap may be several eV too narrow.", "r²SCAN+U can choose the wrong magnetic order, or give one to a crystal that really has none."], "caution": "The crystal's structure or ground state is in some doubt; see the notes after the results.", "structure": {"cell": {"a": 8.871}, "sites": [["Fr", "8c", 0.25, 0.25, 0.25], ["Na", "4a", 0, 0, 0], ["Fe", "4b", 0.5, 0.5, 0.5], ["F", "24e", 0.2783, 0, 0]], "relaxed_in": "r²SCAN+U (U = 2.5 eV on Fe)", "starting_structure": "a guess, made by putting other elements into another crystal's structure, with its cell estimated from like compounds, by learned potentials and a fit to DFT's volumes"}, "values": {"mean_charges_e": {"Fr": 0.94, "Na": 0.92, "Fe": 2.12, "F": -0.82}, "mean_basin_volumes_Å3": {"Fr": 34.1, "Na": 9.3, "Fe": 7.3, "F": 15.0}}, "ground_state": {"method": "r²SCAN+U", "program": "our DFT code", "energy_above_hull_meV_per_atom": 14, "magnetic_order": "antiferromagnetic", "kind_of_order_is_decided_in_this_method": false}, "notes_on_the_results": {"notes": ["The remaining notes are on the crystal's structure and ground state.", "The crystal lies 14 meV per atom above another structure of this formula, one built by analogy with a form of Cs₂NaFeF₆, in space group R-3m.", "The magnetic order is undecided, since the lowest states are too close to rank with confidence."]}, "run_times": {"this_property": ["Our DFT code, r²SCAN+U single point with Bader charges (20 atoms, 108 k-points, spin-polarised): 21 s on 16 vCPUs (Intel Xeon)."]}}